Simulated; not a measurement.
{"formula": "(H3O)I·2H2O", "space_group": "Cc", "property": "relaxed structure and formation energy", "method": {"name": "r²SCAN+rVV10", "program": "dft", "known_error": "On molecular and organic crystals with hydrogen in our tests, none with a Hubbard U, it put 14 formation energies 0.1 eV per atom below their measured enthalpies, and made volumes 5% too small, on average. Its competing phases and elements may have used any of our builds. Put on one zero, their energies agreed within 0.13 meV per atom in nine of ten, but about one magnetic run in fifty ended in another state."}, "notes": ["A learned potential took the relaxation's first steps, and DFT finished it. No distortion of lower symmetry was looked for, except any that an order of spins or orbitals brings, so the crystal may be unstable against one.", "The values with spin–orbit coupling rest on a further run, with no atom moved. All the others leave it out.", "The hull is built from a list of measured and predicted phases of these elements, in the same method. Most of those were relaxed by a learned potential and then loosely by DFT, which in a few left the potential's cell as it was.", "The formation energy leaves out zero-point energy, which matters with so much hydrogen.", "The cohesive energy is relative to free atoms, and not to free molecules.", "A label such as O1 counts that element's sites, in the structure's order.", "In a crystal of molecules, the gap in r²SCAN+rVV10 was typically 35 to 45% narrower than by G₀W₀ in our tests.", "With spin–orbit coupling a gap in r²SCAN+rVV10 is usually too narrow, so it needn't be nearer the real one than the gap without."], "caution": "Some of these results are doubtful; see the notes after them.", "values": {"formation_energy_eV_per_atom": -0.923, "energy_above_hull_meV_per_atom": 0, "cohesive_energy_eV_per_atom": 3.32, "band_gap_eV": 4.14, "gap_is_direct": true, "least_direct_gap_eV": 4.14, "density_g_per_cm3": 2.58, "volume_Å3_per_atom": 10.64, "magnetic_order": "none", "formation_energy_with_spin_orbit_eV_per_atom": -0.92, "band_gap_with_spin_orbit_eV": 3.9, "least_direct_gap_with_spin_orbit_eV": 3.9, "dimensions_of_bonding": 0, "is_polar": true, "nearest_neighbours_Å": {"O–H": 0.98, "H–I": 2.41}, "neighbours": {"O1": "3 H (2 at 0.98 and 1 at 1.37 Å)", "O2": "3 H (1 at 0.99, 1 at 1.02 and 1 at 1.08 Å)", "O3": "2 H at 0.98 Å (105° apart)", "H1": "2 O at 1.08 and 1.37 Å (177° apart)", "H2": "1 O at 0.98 Å, facing 1 O at 1.81 Å (O–H···O 164°)", "H3": "1 O at 1.02 Å, facing 1 O at 1.56 Å (O–H···O 167°)", "H4, H5 and H6": "1 O at 0.98 Å, facing 1 I at 2.55 to 2.59 Å (O–H···I 163 to 171°)", "H7": "1 O at 0.99 Å, facing 1 I at 2.41 Å (O–H···I 166°)", "I": "1 H at 2.41 Å"}, "lowest_mixture_of_other_formulas": [{"formula": "(H3O)I·3H2O", "space_group": "P2_1", "share_of_atoms": 0.636, "formation_energy_eV_per_atom": -0.954, "structure_is_by_analogy": true}, {"formula": "H5O2I", "space_group": "P1", "share_of_atoms": 0.364, "formation_energy_eV_per_atom": -0.847, "structure_is_by_analogy": true}], "energy_above_that_mixture_meV_per_atom": -7}, "structure": {"cell": {"a": 12.384, "b": 6.047, "c": 6.251, "beta": 90.26}, "sites": [["O", "4a", 0, 0.1516, 0], ["O", "4a", -0.0004, 0.3434, 0.3466], ["O", "4a", 0.1299, 0.2514, 0.6539], ["H", "4a", 0.0022, 0.2571, 0.1948], ["H", "4a", 0.052, 0.2065, 0.894], ["H", "4a", 0.0557, 0.2911, 0.4557], ["H", "4a", 0.1754, 0.1196, 0.6398], ["H", "4a", 0.1804, 0.3756, 0.667], ["H", "4a", 0.4295, 0.3335, 0.4295], ["H", "4a", 0.428, 0.1786, 0.9152], ["I", "4a", 0.2809, 0.2494, 0.157]], "relaxed_in": "r²SCAN+rVV10", "before_relaxation": {"source": "a guess, made by putting other elements into another crystal's structure, and relaxing or resizing it with learned potentials", "space_group": "Cc", "cell": {"a": 12.766, "b": 6.071, "c": 6.225, "beta": 90.46}, "sites": [["O", "4a", 0, 0.148, 0], ["O", "4a", 0.001, 0.3496, 0.3438], ["O", "4a", 0.1286, 0.2532, 0.6503], ["H", "4a", 0.0025, 0.2597, 0.1941], ["H", "4a", 0.05, 0.202, 0.8929], ["H", "4a", 0.0552, 0.2965, 0.4543], ["H", "4a", 0.1728, 0.1226, 0.6334], ["H", "4a", 0.1777, 0.3761, 0.6656], ["H", "4a", 0.4315, 0.3413, 0.4295], ["H", "4a", 0.4316, 0.1677, 0.9125], ["I", "4a", 0.2826, 0.2424, 0.1506]]}}, "notes_on_the_results": {"notes": ["The strongest bonds, judged by their lengths, form separate H₅O₂ and H₂O groups and single I atoms, and the shortest contact between those is O–H at 1.56 Å. Between atoms other than H it is O–O at 2.56 Å.", "The formation energy is relative to O₂ molecules, H₂ molecules and solid I₂.", "Another structure of this formula, one built by analogy with a form of H₇O₃Br, in space group Cc too, made of separate H₂O, H₃O and I groups, lies 17 meV per atom above the crystal.", "Not all of this formula's structures in our list were calculated, and another may lie nearer to the crystal in energy than the one that is 17 meV per atom higher.", "The relaxed crystal is itself among the listed phases, one built by analogy with a form of H₇O₃Br.", "No moments survive from a start with parallel spins.", "The band gap is direct, at Γ. The valence bands are as high at the zone-boundary point k = (0.5, 0.5, −0.5), to within 0.01 eV. Here k is in the reciprocal axes of the conventional cell."]}, "run_times": {"relaxation_and_ground_state": ["The learned potential PET-MAD, first guess at the structure, which DFT may not use (22 atoms): 16 s on 4 vCPUs (AMD EPYC).", "r²SCAN+rVV10 single point (22 atoms, 36 k-points, spin-polarised): 10 s on 16 vCPUs (Intel Xeon).", "r²SCAN+rVV10 single point (22 atoms, 36 k-points): 15 s on 4 vCPUs (Intel Xeon).", "r²SCAN+rVV10 relaxation, 2 runs (22 atoms): 11 s (36 k-points, 8 steps) and 16 s (162 k-points, 2 steps) on 16 vCPUs (Intel Xeon).", "r²SCAN+rVV10 single point with band energies, 2 runs (22 atoms, 48 k-points): 5 s (bands at 97 k-points) and 6 s (bands at 34 k-points) on 16 vCPUs.", "r²SCAN+rVV10+SOC single point with band energies, 2 runs (22 atoms, 36 k-points): 17 s (bands at 11 k-points) and 22 s (with a search for the band edges over many further k-points) on 16 vCPUs (Intel Xeon).", "Together these used 25 vCPU-minutes."]}}